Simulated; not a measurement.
{"formula": "K2CuAs", "space_group": "Cmcm", "property": "relaxed structure and formation energy", "method": {"name": "r²SCAN+rVV10", "program": "dft", "known_error": "On compounds with a large volume per atom in our tests, it missed measured formation enthalpies by 0.06 eV per atom and volumes by 1.7% on average. Its competing phases and elements may have used one too. Put on one zero, their energies agreed within 0.13 meV per atom in nine of ten, but about one magnetic run in fifty ended in another state."}, "notes": ["A learned potential took the relaxation's first steps, and DFT finished it. No distortion of lower symmetry was looked for, except any that an order of spins or orbitals brings, so the crystal may be unstable against one.", "The hull is built from a list of measured and predicted phases of these elements, in the same method. Most of those were relaxed by a learned potential and then loosely by DFT, which in a few left the potential's cell as it was.", "In our tests the cohesive energies of 22 transition metals missed by 0.4 eV per atom on average, and a compound carries its elements' errors in proportion.", "The formation energy is relative to bcc K, fcc Cu and grey As.", "Our list of phases has no other structure of this formula, so none was compared.", "The gap in r²SCAN+rVV10 is typically 20 to 30% too narrow, by our tests."], "structure": {"cell": {"a": 9.944, "b": 7.527, "c": 5.786}, "sites": [["K", "8g", 0.169, 0.3544, 0.25], ["Cu", "4a", 0, 0, 0], ["As", "4c", 0, 0.7589, 0.25]], "relaxed_in": "r²SCAN+rVV10", "before_relaxation": {"source": "a calculated one from the Materials Project", "space_group": "Cmcm", "cell": {"a": 10.048, "b": 7.592, "c": 5.827}, "sites": [["K", "8g", 0.1688, 0.3529, 0.25], ["Cu", "4a", 0, 0, 0], ["As", "4c", 0, 0.7608, 0.25]]}}, "values": {"formation_energy_eV_per_atom": -0.445, "energy_above_hull_meV_per_atom": 0, "cohesive_energy_eV_per_atom": 2.7, "band_gap_eV": 1.33, "gap_is_direct": false, "least_direct_gap_eV": 1.42, "density_g_per_cm3": 3.32, "volume_Å3_per_atom": 27.07, "magnetic_order": "none", "dimensions_of_bonding": 3, "is_polar": false, "nearest_neighbours_Å": {"Cu–As": 2.32, "K–K": 3.36}, "neighbours": {"K": "7 K at 3.36 to 4.09 Å, 4 As (1 at 3.37, 2 at 3.45 and 1 at 3.48 Å) and 4 Cu (2 at 3.47 and 2 at 3.76 Å)", "Cu": "2 As at 2.32 Å (180° apart), 2 Cu at 2.89 Å and 8 K (4 at 3.47 and 4 at 3.76 Å)", "As": "2 Cu at 2.32 Å (77° apart) and 8 K (2 at 3.37, 4 at 3.45 and 2 at 3.48 Å)"}, "lowest_mixture_of_other_formulas": [{"formula": "K3Cu3As2", "space_group": "R-3m", "share_of_atoms": 0.5, "formation_energy_eV_per_atom": -0.377, "structure_is_from": "the Materials Project"}, {"formula": "K5CuAs2", "space_group": "P6_3/mmc", "share_of_atoms": 0.5, "formation_energy_eV_per_atom": -0.459, "structure_is_from": "the Materials Project"}], "energy_above_that_mixture_meV_per_atom": -27}, "notes_on_the_results": {"notes": ["The relaxed crystal is itself among the listed phases, one from the Materials Project, and the Materials Project or the COD lists a sample in its space group.", "No moments survive from a start with parallel spins.", "The band gap is indirect, from the zone-boundary point k = (1, 0, 0) to Γ. The least direct gap lies at Γ. Here k is in the reciprocal axes of the conventional cell."]}, "run_times": {"relaxation_and_ground_state": ["r²SCAN+rVV10 single point, 2 runs (8 atoms): 14 s (36 k-points, spin-polarised) and 15 s (180 k-points) on 4 vCPUs (AMD EPYC).", "r²SCAN+rVV10 relaxation (8 atoms, 36 k-points, 4 steps): 13 s on 4 vCPUs (AMD EPYC).", "r²SCAN+rVV10 single point with band energies, 2 runs (8 atoms, 48 k-points): 9 s (bands at 8 k-points) and 17 s (bands at 70 k-points) on 4 vCPUs (AMD EPYC).", "Together these used 4.5 vCPU-minutes."]}}